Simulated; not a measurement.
{"formula": "SrPd3Ga4", "space_group": "P4/mmm", "property": "Bader charges", "method": {"name": "r²SCAN, with Bader's analysis of the density", "program": "our DFT code", "known_error": "In our tests on over 100 crystals, our DFT code's and VASP's mean charges of an element differed by 0.01 e in the median, and by about 0.3 e at most, in perchlorates, where our DFT code's match a calculation with all the electrons."}, "notes": ["A Bader charge is not an oxidation state: in a salt it's usually smaller, and in an alloy it also counts how the atoms share the space.", "Our own script averages the atoms' charges, and gives any maximum of the density on a bond between two like atoms of a non-metal or metalloid to those atoms.", "Electrons between the atoms, as in an electride, count as an atom's unless the density has a maximum there."], "structure": {"cell": {"a": 4.332, "c": 8.168}, "sites": [["Sr", "1a", 0, 0, 0], ["Pd", "1b", 0, 0, 0.5], ["Pd", "2h", 0.5, 0.5, 0.1697], ["Ga", "4i", 0, 0.5, 0.3285]], "relaxed_in": "r²SCAN", "starting_structure": "a calculated one from the Alexandria database"}, "values": {"mean_charges_e": {"Sr": 1.41, "Pd": -0.95, "Ga": 0.36}, "mean_basin_volumes_Å3": {"Sr": 18.8, "Pd": 22.9, "Ga": 16.4}}, "ground_state": {"method": "r²SCAN", "program": "our DFT code", "energy_above_hull_meV_per_atom": 99, "magnetic_order": "none"}, "run_times": {"this_property": ["Our DFT code, r²SCAN single point with Bader charges (8 atoms, 576 k-points): 22 s on 4 vCPUs (AMD EPYC)."]}}